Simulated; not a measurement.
{"formula": "NbPt3", "space_group": "Pmmn", "property": "vacancy", "of": {"defect": "Nb vacancy", "charge": 0}, "method": {"name": "r²SCAN supercell, relaxed in a fixed cell", "program": "dft", "known_error": "In 25 pure metals the vacancy's energy was 0.3 eV from the measured one on average and up to 1.1 eV off; no alloy or metallic compound was checked, and of magnetic compounds only two oxides, whose O vacancies were 0.3 and 0.9 eV too high."}, "notes": ["It is in a supercell of 64 atoms that repeats every 10.7 Å.", "In the compound the chemical potential of Nb is at most its element's, and wherever it is lower, the vacancy costs less by as much.", "The values leave out spin–orbit coupling."], "structure": {"origin_choice": 2, "cell": {"a": 4.59, "b": 5.566, "c": 4.899}, "sites": [["Nb", "2a", 0.25, 0.25, 0.1582], ["Pt", "2b", 0.25, 0.75, 0.1592], ["Pt", "4e", 0.25, 0.5001, 0.665]], "relaxed_in": "r²SCAN", "starting_structure": "a calculated one from the Materials Project"}, "values": {"formation_energy_with_its_atom_put_in_its_element_eV": 3.92, "the_same_with_no_atom_moved_eV": 4.06, "element_as": "bcc Nb (space group Im-3m)", "change_of_net_moment_muB": 0.0}, "ground_state": {"method": "r²SCAN", "program": "dft", "energy_above_hull_meV_per_atom": 0, "magnetic_order": "none"}, "notes_on_the_results": {"notes": ["Relaxing moves the nearest atoms: 12 Pt by under 0.01 Å on average.", "A learned potential (PET-OMat) gave DFT its first guess, and found no other low minimum by pushing the atoms around this vacancy."]}, "run_times": {"this_property": ["The learned potential PET-OMat, relaxations of a supercell with a vacancy (63 atoms, 1 defect position): 37 s on 16 vCPUs (AMD EPYC).", "r²SCAN relaxation in a fixed cell, 2 runs (16 k-points, 4 steps): 67 s (64 atoms) and 2.0 min (63 atoms) on 16 vCPUs (AMD EPYC).", "r²SCAN single point, 5 runs: from 15 s (8 atoms, 1,512 k-points) to 3.4 min (63 atoms, 189 k-points) on 16 vCPUs (AMD EPYC), summing to 7.2 min.", "r²SCAN single point (8 atoms, 128 k-points): 9 s on 4 vCPUs (AMD EPYC).", "Together these used 2.9 vCPU-hours.", "Its runs, timed or not, include those on the perfect crystal, but not any shared ones behind its element's energy."]}}